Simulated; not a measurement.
{"material": "amorphous Ca₀.₇Zr₀.₃O₁.₃ on 4H-SiC", "family": "amorphous insulators on GaN and silicon carbide", "design": {"channel": "4H-SiC", "host": "Ca", "guest": "Zr", "share": 0.3, "nitrogen": 0}, "what": "one periodic stack of amorphous Ca₀.₇Zr₀.₃O₁.₃ and 4H-SiC(0001), with two interfaces", "formula": "Ca30Zr13C120H24O68Si120", "method": "Quenched from the melt with the learned potential PET-MAD, and partly relaxed in r²SCAN with the channel's inner planes held. The barriers use this stack's line-up, HSE06 edges for the channel, and dielectric-dependent PBE0 edges for the vibrating glass. The channel is two mirrored halves, whose backs are capped with hydrogen and face each other across a gap.", "check_against_measurements": {"summary": "Barriers for holes were compared with 18 photoemission values from three groups, mostly of simple oxides on GaN. A change of insulator within one group's values was 0.63 eV off, against 1.03 eV for predicting no change, but among the metal oxides alone it was hardly better than predicting no change. Barriers for electrons failed the same check (1.6 eV off, no better than no change), and oxynitrides, the interface's own dipole and the other properties are unchecked.", "properties": {"barrier for holes": {"bar": "missed, with an error in a change of 0.63 eV, where 0.5 was allowed and predicting no change gives 1.03", "least_change_taken_as_resolved": "0.65 eV"}}, "failed": {"barrier for electrons": "an error in a change of 1.63 eV, against a bar of 0.50 and 1.60 for predicting no change"}}, "known_limit": "Against 12 measured cases on GaN and SiC, ten of this method's conduction edges were within about 0.8 eV, as often high as low. MgO's was about 3 eV too low, and that of an oxide of Al and Ti 1.5 eV too high. So a change in the barrier for electrons between insulators was no better than predicting none.", "caveats": ["By our own rule, a cell is partly crystallised if its cations' strongest Bragg peak is over half a perfect crystal's. Glassy ones have 0.15 to 0.4 of it, and some lie between.", "The hybrid's gaps of these glasses can miss those of real films by about 2 eV either way. Silica's is 9.9 eV against a measured 8.9 (Afanas'ev and Stesmans, 2000), and MgO's barriers on GaN are 2.3 eV for holes and 0.1 for electrons, against a measured 1.2 and 2.8 (Supardan and colleagues, 2019)."], "quench_ps": 13.8, "partly_crystallised": false, "strongest_bragg_peak_of_the_cations": 0.281, "barriers_ev": {"electrons": -0.021, "holes": 2.465}, "r2scan_gap_at_one_k_point_ev": 1.085, "largest_force_left_ev_angstrom": 0.085, "structure_from_learned_potential": {"lattice_angstrom": [[9.228, 5.328, 0.0], [-9.228, 5.328, 0.0], [0.0, 0.0, 47.394]], "sites_fractional": [["Si", 0.0059, 0.5039, 0.5797], ["Si", 0.1682, 0.8392, 0.5793], ["Si", 0.999, 0.9992, 0.5798], ["Si", 0.1703, 0.3365, 0.5794], ["Si", 0.3371, 0.6683, 0.5788], ["Si", 0.3321, 0.1683, 0.5696], ["Si", 0.5014, 0.505, 0.5794], ["Si", 0.672, 0.8376, 0.5766], ["Si", 0.501, 0.0011, 0.578], ["Si", 0.6625, 0.3289, 0.5789], ["Si", 0.8348, 0.666, 0.5794], ["Si", 0.8336, 0.1695, 0.5796], ["C", 0.1702, 0.6722, 0.5657], ["C", 0.3341, 0.0017, 0.5641], ["C", 0.1641, 0.1665, 0.5649], ["C", 0.3356, 0.5009, 0.565], ["C", 0.5026, 0.8353, 0.5648], ["C", 0.5001, 0.3372, 0.5651], ["C", 0.6689, 0.6669, 0.5651], ["C", 0.8374, 0.0048, 0.5648], ["C", 0.667, 0.1672, 0.5648], ["C", 0.833, 0.4981, 0.5664], ["C", 0.9996, 0.8336, 0.5657], ["C", 0.0027, 0.3356, 0.5659], ["Si", 0.1668, 0.6673, 0.5257], ["Si", 0.3332, 0.9992, 0.5241], ["Si", 0.1649, 0.1664, 0.5245], ["Si", 0.3336, 0.5005, 0.5254], ["Si", 0.5005, 0.8336, 0.5251], ["Si", 0.5009, 0.3351, 0.5244], ["Si", 0.667, 0.6666, 0.5253], ["Si", 0.8341, 0.001, 0.5253], ["Si", 0.6675, 0.1668, 0.5253], ["Si", 0.8337, 0.4996, 0.5259], ["Si", 0.9992, 0.8327, 0.5256], ["Si", 0.0004, 0.3341, 0.5259], ["C", 0.1667, 0.5, 0.5119], ["C", 0.3333, 0.8333, 0.5119], ["C", 0.1667, 1.0, 0.5119], ["C", 0.3333, 0.3333, 0.5119], ["C", 0.5, 0.6667, 0.5119], ["C", 0.5, 0.1667, 0.5119], ["C", 0.6667, 0.5, 0.5119], ["C", 0.8333, 0.8333, 0.5119], ["C", 0.6667, 1.0, 0.5119], ["C", 0.8333, 0.3333, 0.5119], ["C", 0.0, 0.6667, 0.5119], ["C", 0.0, 0.1667, 0.5119], ["Si", 0.1667, 0.5, 0.472], ["Si", 0.3333, 0.8333, 0.472], ["Si", 0.1667, 1.0, 0.472], ["Si", 0.3333, 0.3333, 0.472], ["Si", 0.5, 0.6667, 0.472], ["Si", 0.5, 0.1667, 0.472], ["Si", 0.6667, 0.5, 0.472], ["Si", 0.8333, 0.8333, 0.472], ["Si", 0.6667, 1.0, 0.472], ["Si", 0.8333, 0.3333, 0.472], ["Si", 0.0, 0.6667, 0.472], ["Si", 0.0, 0.1667, 0.472], ["C", 0.1667, 0.6667, 0.4587], ["C", 0.3333, 0.0, 0.4587], ["C", 0.1667, 0.1667, 0.4587], ["C", 0.3333, 0.5, 0.4587], ["C", 0.5, 0.8333, 0.4587], ["C", 0.5, 0.3333, 0.4587], ["C", 0.6667, 0.6667, 0.4587], ["C", 0.8333, 0.0, 0.4587], ["C", 0.6667, 0.1667, 0.4587], ["C", 0.8333, 0.5, 0.4587], ["C", 0.0, 0.8333, 0.4587], ["C", 0.0, 0.3333, 0.4587], ["Si", 0.1667, 0.6667, 0.4188], ["Si", 0.3333, 0.0, 0.4188], ["Si", 0.1667, 0.1667, 0.4188], ["Si", 0.3333, 0.5, 0.4188], ["Si", 0.5, 0.8333, 0.4188], ["Si", 0.5, 0.3333, 0.4188], ["Si", 0.6667, 0.6667, 0.4188], ["Si", 0.8333, 0.0, 0.4188], ["Si", 0.6667, 0.1667, 0.4188], ["Si", 0.8333, 0.5, 0.4188], ["Si", 0.0, 0.8333, 0.4188], ["Si", 0.0, 0.3333, 0.4188], ["C", 1.0, 0.5, 0.4057], ["C", 0.1667, 0.8333, 0.4057], ["C", 0.0, 0.0, 0.4057], ["C", 0.1667, 0.3333, 0.4057], ["C", 0.3333, 0.6667, 0.4057], ["C", 0.3333, 0.1667, 0.4057], ["C", 0.5, 0.5, 0.4057], ["C", 0.6667, 0.8333, 0.4057], ["C", 0.5, 1.0, 0.4057], ["C", 0.6667, 0.3333, 0.4057], ["C", 0.8333, 0.6667, 0.4057], ["C", 0.8333, 0.1667, 0.4057], ["Si", 1.0, 0.5, 0.3657], ["Si", 0.1667, 0.8333, 0.3657], ["Si", 0.0, 0.0, 0.3657], ["Si", 0.1667, 0.3333, 0.3657], ["Si", 0.3333, 0.6667, 0.3657], ["Si", 0.3333, 0.1667, 0.3657], ["Si", 0.5, 0.5, 0.3657], ["Si", 0.6667, 0.8333, 0.3657], ["Si", 0.5, 1.0, 0.3657], ["Si", 0.6667, 0.3333, 0.3657], ["Si", 0.8333, 0.6667, 0.3657], ["Si", 0.8333, 0.1667, 0.3657], ["C", 0.1667, 0.6667, 0.3524], ["C", 0.3333, 0.0, 0.3524], ["C", 0.1667, 0.1667, 0.3524], ["C", 0.3333, 0.5, 0.3524], ["C", 0.5, 0.8333, 0.3524], ["C", 0.5, 0.3333, 0.3524], ["C", 0.6667, 0.6667, 0.3524], ["C", 0.8333, 0.0, 0.3524], ["C", 0.6667, 0.1667, 0.3524], ["C", 0.8333, 0.5, 0.3524], ["C", 0.0, 0.8333, 0.3524], ["C", 0.0, 0.3333, 0.3524], ["H", 0.1667, 0.6667, 0.3298], ["H", 0.3333, 0.0, 0.3298], ["H", 0.1667, 0.1667, 0.3298], ["H", 0.3333, 0.5, 0.3298], ["H", 0.5, 0.8333, 0.3298], ["H", 0.5, 0.3333, 0.3298], ["H", 0.6667, 0.6667, 0.3298], ["H", 0.8333, 0.0, 0.3298], ["H", 0.6667, 0.1667, 0.3298], ["H", 0.8333, 0.5, 0.3298], ["H", 0.0, 0.8333, 0.3298], ["H", 0.0, 0.3333, 0.3298], ["Si", 0.9962, 0.4969, 0.0005], ["Si", 0.1672, 0.8333, 0.9996], ["Si", 0.9969, 0.9987, 0.0007], ["Si", 0.1723, 0.3392, 0.9993], ["Si", 0.336, 0.669, 0.9987], ["Si", 0.3294, 0.1676, 0.0003], ["Si", 0.5058, 0.5068, 0.001], ["Si", 0.6673, 0.839, 0.9996], ["Si", 0.4983, 0.0106, 0.9982], ["Si", 0.6663, 0.3371, 0.9996], ["Si", 0.8372, 0.6693, 0.9985], ["Si", 0.8314, 0.1703, 0.9997], ["C", 0.1667, 0.6652, 0.0123], ["C", 0.3316, 0.0022, 0.0132], ["C", 0.1648, 0.1694, 0.013], ["C", 0.3363, 0.5044, 0.0132], ["C", 0.4987, 0.8392, 0.0118], ["C", 0.4993, 0.3349, 0.0129], ["C", 0.6712, 0.673, 0.0132], ["C", 0.8325, 0.0042, 0.0133], ["C", 0.6664, 0.1709, 0.013], ["C", 0.8323, 0.5011, 0.0132], ["C", 0.0017, 0.8344, 0.0134], ["C", 0.0019, 0.3336, 0.0129], ["Si", 0.1668, 0.6664, 0.0527], ["Si", 0.333, 0.0002, 0.0529], ["Si", 0.1663, 0.1672, 0.053], ["Si", 0.3336, 0.501, 0.0531], ["Si", 0.4995, 0.8345, 0.0524], ["Si", 0.5001, 0.3334, 0.053], ["Si", 0.6679, 0.6681, 0.0529], ["Si", 0.833, 0.0007, 0.053], ["Si", 0.6665, 0.1672, 0.0529], ["Si", 0.8329, 0.5002, 0.053], ["Si", 0.0002, 0.8332, 0.0529], ["Si", 0.0004, 0.333, 0.0529], ["C", 0.1667, 0.5, 0.0663], ["C", 0.3333, 0.8333, 0.0663], ["C", 0.1667, 1.0, 0.0663], ["C", 0.3333, 0.3333, 0.0663], ["C", 0.5, 0.6667, 0.0663], ["C", 0.5, 0.1667, 0.0663], ["C", 0.6667, 0.5, 0.0663], ["C", 0.8333, 0.8333, 0.0663], ["C", 0.6667, 1.0, 0.0663], ["C", 0.8333, 0.3333, 0.0663], ["C", 0.0, 0.6667, 0.0663], ["C", 0.0, 0.1667, 0.0663], ["Si", 0.1667, 0.5, 0.1063], ["Si", 0.3333, 0.8333, 0.1063], ["Si", 0.1667, 1.0, 0.1063], ["Si", 0.3333, 0.3333, 0.1063], ["Si", 0.5, 0.6667, 0.1063], ["Si", 0.5, 0.1667, 0.1063], ["Si", 0.6667, 0.5, 0.1063], ["Si", 0.8333, 0.8333, 0.1063], ["Si", 0.6667, 1.0, 0.1063], ["Si", 0.8333, 0.3333, 0.1063], ["Si", 0.0, 0.6667, 0.1063], ["Si", 0.0, 0.1667, 0.1063], ["C", 0.1667, 0.6667, 0.1196], ["C", 0.3333, 0.0, 0.1196], ["C", 0.1667, 0.1667, 0.1196], ["C", 0.3333, 0.5, 0.1196], ["C", 0.5, 0.8333, 0.1196], ["C", 0.5, 0.3333, 0.1196], ["C", 0.6667, 0.6667, 0.1196], ["C", 0.8333, 0.0, 0.1196], ["C", 0.6667, 0.1667, 0.1196], ["C", 0.8333, 0.5, 0.1196], ["C", 0.0, 0.8333, 0.1196], ["C", 0.0, 0.3333, 0.1196], ["Si", 0.1667, 0.6667, 0.1594], ["Si", 0.3333, 0.0, 0.1594], ["Si", 0.1667, 0.1667, 0.1594], ["Si", 0.3333, 0.5, 0.1594], ["Si", 0.5, 0.8333, 0.1594], ["Si", 0.5, 0.3333, 0.1594], ["Si", 0.6667, 0.6667, 0.1594], ["Si", 0.8333, 0.0, 0.1594], ["Si", 0.6667, 0.1667, 0.1594], ["Si", 0.8333, 0.5, 0.1594], ["Si", 0.0, 0.8333, 0.1594], ["Si", 0.0, 0.3333, 0.1594], ["C", 1.0, 0.5, 0.1725], ["C", 0.1667, 0.8333, 0.1725], ["C", 0.0, 0.0, 0.1725], ["C", 0.1667, 0.3333, 0.1725], ["C", 0.3333, 0.6667, 0.1725], ["C", 0.3333, 0.1667, 0.1725], ["C", 0.5, 0.5, 0.1725], ["C", 0.6667, 0.8333, 0.1725], ["C", 0.5, 1.0, 0.1725], ["C", 0.6667, 0.3333, 0.1725], ["C", 0.8333, 0.6667, 0.1725], ["C", 0.8333, 0.1667, 0.1725], ["Si", 1.0, 0.5, 0.2125], ["Si", 0.1667, 0.8333, 0.2125], ["Si", 0.0, 0.0, 0.2125], ["Si", 0.1667, 0.3333, 0.2125], ["Si", 0.3333, 0.6667, 0.2125], ["Si", 0.3333, 0.1667, 0.2125], ["Si", 0.5, 0.5, 0.2125], ["Si", 0.6667, 0.8333, 0.2125], ["Si", 0.5, 1.0, 0.2125], ["Si", 0.6667, 0.3333, 0.2125], ["Si", 0.8333, 0.6667, 0.2125], ["Si", 0.8333, 0.1667, 0.2125], ["C", 0.1667, 0.6667, 0.2258], ["C", 0.3333, 0.0, 0.2258], ["C", 0.1667, 0.1667, 0.2258], ["C", 0.3333, 0.5, 0.2258], ["C", 0.5, 0.8333, 0.2258], ["C", 0.5, 0.3333, 0.2258], ["C", 0.6667, 0.6667, 0.2258], ["C", 0.8333, 0.0, 0.2258], ["C", 0.6667, 0.1667, 0.2258], ["C", 0.8333, 0.5, 0.2258], ["C", 0.0, 0.8333, 0.2258], ["C", 0.0, 0.3333, 0.2258], ["H", 0.1667, 0.6667, 0.2484], ["H", 0.3333, 0.0, 0.2484], ["H", 0.1667, 0.1667, 0.2484], ["H", 0.3333, 0.5, 0.2484], ["H", 0.5, 0.8333, 0.2484], ["H", 0.5, 0.3333, 0.2484], ["H", 0.6667, 0.6667, 0.2484], ["H", 0.8333, 0.0, 0.2484], ["H", 0.6667, 0.1667, 0.2484], ["H", 0.8333, 0.5, 0.2484], ["H", 0.0, 0.8333, 0.2484], ["H", 0.0, 0.3333, 0.2484], ["O", 0.9672, 0.9844, 0.9099], ["O", 0.4278, 0.3676, 0.9159], ["Zr", 0.4717, 0.2176, 0.9342], ["O", 0.8096, 0.0292, 0.6737], ["Ca", 0.1438, 0.9725, 0.9384], ["O", 0.9794, 0.4773, 0.966], ["Ca", 0.8421, 0.5746, 0.7032], ["Ca", 0.6719, 0.1124, 0.8753], ["Zr", 0.9904, 0.0832, 0.8733], ["O", 0.8048, 0.7327, 0.6714], ["Zr", 0.8733, 0.9229, 0.7015], ["Ca", 0.0005, 0.1741, 0.6418], ["O", 0.8694, 0.3602, 0.8502], ["O", 0.6873, 0.8428, 0.611], ["O", 0.4711, 0.6377, 0.8496], ["Zr", 0.4399, 0.0496, 0.8013], ["Ca", 0.4826, 0.8462, 0.6973], ["O", 0.3316, 0.0656, 0.9092], ["O", 0.5135, 0.9308, 0.7798], ["Ca", 0.6757, 0.3842, 0.8321], ["O", 0.1248, 0.2527, 0.7988], ["Ca", 0.7821, 0.7847, 0.9374], ["O", 0.4602, 0.0355, 0.6753], ["O", 0.1724, 0.8266, 0.9653], ["O", 0.5121, 0.5151, 0.6143], ["O", 0.836, 0.2009, 0.7778], ["Ca", 0.5151, 0.8743, 0.9389], ["O", 0.0067, 0.0048, 0.6138], ["O", 0.9617, 0.4394, 0.7261], ["O", 0.2488, 0.9222, 0.8199], ["Ca", 0.921, 0.2198, 0.8207], ["Zr", 0.3756, 0.69, 0.8795], ["O", 0.4565, 0.3411, 0.8487], ["O", 0.6694, 0.8505, 0.9654], ["Ca", 0.3452, 0.1077, 0.8624], ["O", 0.9167, 0.7896, 0.7282], ["O", 0.4778, 0.8918, 0.8905], ["O", 0.558, 0.7515, 0.6611], ["O", 0.1802, 0.3284, 0.6131], ["Ca", 0.158, 0.8678, 0.7127], ["O", 0.0151, 0.5142, 0.6139], ["O", 0.6635, 0.3349, 0.9642], ["O", 0.988, 0.9914, 0.9665], ["O", 0.7864, 0.6424, 0.8454], ["O", 0.3756, 0.2035, 0.7276], ["Ca", 0.8521, 0.2292, 0.6984], ["Ca", 0.3216, 0.409, 0.8254], ["O", 0.4771, 0.5161, 0.7794], ["Ca", 0.2357, 0.2579, 0.6995], ["O", 0.6483, 0.4503, 0.7371], ["Ca", 0.421, 0.1449, 0.6348], ["Ca", 0.5705, 0.5219, 0.8785], ["Zr", 0.4681, 0.3343, 0.7633], ["O", 0.2309, 0.5284, 0.9085], ["O", 0.1791, 0.8645, 0.6133], ["Zr", 0.8218, 0.3378, 0.9363], ["Ca", 0.3992, 0.6741, 0.7572], ["O", 0.905, 0.2385, 0.9056], ["Ca", 0.637, 0.9831, 0.6401], ["Ca", 0.3223, 0.4951, 0.6447], ["O", 0.7779, 0.8889, 0.7856], ["Ca", 0.1991, 0.7015, 0.6398], ["O", 0.3411, 0.6639, 0.9632], ["Ca", 0.702, 0.7918, 0.8297], ["Ca", 0.7156, 0.6899, 0.7565], ["O", 0.3204, 0.1641, 0.9656], ["Ca", 0.0439, 0.7545, 0.848], ["Zr", 0.1608, 0.5453, 0.7051], ["O", 0.4222, 0.2852, 0.6716], ["O", 0.1708, 0.6376, 0.8631], ["Zr", 0.3723, 0.4981, 0.9373], ["O", 0.2535, 0.458, 0.7313], ["O", 0.9451, 0.5072, 0.91], ["O", 0.5436, 0.1241, 0.8378], ["O", 0.8257, 0.166, 0.6138], ["O", 0.9087, 0.0841, 0.7307], ["O", 0.2777, 0.7429, 0.7271], ["Ca", 0.1383, 0.6421, 0.9393], ["O", 0.8293, 0.1837, 0.9646], ["O", 0.6344, 0.3146, 0.6126], ["Zr", 0.6636, 0.6907, 0.6387], ["O", 0.6284, 0.8174, 0.7321], ["O", 0.0847, 0.9986, 0.851], ["O", 0.4964, 0.0342, 0.964], ["O", 0.0568, 0.6855, 0.6792], ["Zr", 0.5294, 0.2171, 0.6984], ["Ca", 0.1128, 0.037, 0.8017], ["O", 0.8449, 0.6695, 0.9646], ["O", 0.1895, 0.352, 0.964], ["O", 0.6459, 0.2504, 0.9103], ["O", 0.5107, 0.5144, 0.9667], ["O", 0.299, 0.6459, 0.6743], ["O", 0.4863, 0.0015, 0.6116], ["O", 0.8325, 0.6654, 0.6146], ["O", 0.0735, 0.0095, 0.6852], ["O", 0.809, 0.0194, 0.8523], ["O", 0.6457, 0.1303, 0.7276], ["Ca", 0.0579, 0.2912, 0.7567], ["O", 0.1017, 0.2968, 0.8608], ["Zr", 0.7124, 0.0025, 0.7593], ["Ca", 0.9994, 0.1684, 0.9413], ["Ca", 0.0152, 0.8494, 0.6454], ["O", 0.3427, 0.6618, 0.6124], ["O", 0.6001, 0.2932, 0.788], ["O", 0.0982, 0.3495, 0.6784], ["Zr", 0.0249, 0.4292, 0.8793], ["Ca", 0.7679, 0.3378, 0.755], ["Ca", 0.8203, 0.452, 0.6386], ["O", 0.5214, 0.6664, 0.9112], ["O", 0.729, 0.3473, 0.681], ["O", 0.3266, 0.1405, 0.783]]}, "structure_after_r2scan": {"lattice_angstrom": [[9.228, 5.328, 0.0], [-9.228, 5.328, 0.0], [0.0, 0.0, 47.394]], "sites_fractional": [["Si", 0.0042, 0.5031, 0.5797], ["Si", 0.1686, 0.8363, 0.5797], ["Si", 0.9997, 0.9964, 0.5795], ["Si", 0.1675, 0.3334, 0.5794], ["Si", 0.3358, 0.6663, 0.5793], ["Si", 0.3319, 0.1673, 0.5689], ["Si", 0.4996, 0.5015, 0.5785], ["Si", 0.6707, 0.8337, 0.5773], ["Si", 0.5038, 0.999, 0.5778], ["Si", 0.6606, 0.3272, 0.5789], ["Si", 0.8347, 0.6646, 0.5788], ["Si", 0.8322, 0.1683, 0.5801], ["C", 0.1697, 0.6703, 0.5658], ["C", 0.3351, 0.0007, 0.5648], ["C", 0.1638, 0.165, 0.5648], ["C", 0.3334, 0.4988, 0.5653], ["C", 0.5022, 0.8323, 0.5649], ["C", 0.4995, 0.3353, 0.5645], ["C", 0.668, 0.6651, 0.5649], ["C", 0.8363, 0.0028, 0.5657], ["C", 0.6673, 0.1663, 0.5647], ["C", 0.8318, 0.4965, 0.5662], ["C", 0.001, 0.8321, 0.5655], ["C", 0.001, 0.3339, 0.5661], ["Si", 0.1667, 0.667, 0.5258], ["Si", 0.3333, 0.9991, 0.5242], ["Si", 0.165, 0.1663, 0.5243], ["Si", 0.3331, 0.5003, 0.5255], ["Si", 0.5007, 0.833, 0.5253], ["Si", 0.5007, 0.3347, 0.5241], ["Si", 0.6667, 0.6664, 0.5252], ["Si", 0.8338, 0.0007, 0.5257], ["Si", 0.668, 0.1668, 0.5253], ["Si", 0.8334, 0.499, 0.5259], ["Si", 0.9995, 0.8323, 0.5256], ["Si", 1.0, 0.3338, 0.526], ["C", 0.1667, 0.5, 0.5119], ["C", 0.3333, 0.8333, 0.5119], ["C", 0.1667, 1.0, 0.5119], ["C", 0.3333, 0.3333, 0.5119], ["C", 0.5, 0.6667, 0.5119], ["C", 0.5, 0.1667, 0.5119], ["C", 0.6667, 0.5, 0.5119], ["C", 0.8333, 0.8333, 0.5119], ["C", 0.6667, 1.0, 0.5119], ["C", 0.8333, 0.3333, 0.5119], ["C", 0.0, 0.6667, 0.5119], ["C", 0.0, 0.1667, 0.5119], ["Si", 0.1667, 0.5, 0.472], ["Si", 0.3333, 0.8333, 0.472], ["Si", 0.1667, 1.0, 0.472], ["Si", 0.3333, 0.3333, 0.472], ["Si", 0.5, 0.6667, 0.472], ["Si", 0.5, 0.1667, 0.472], ["Si", 0.6667, 0.5, 0.472], ["Si", 0.8333, 0.8333, 0.472], ["Si", 0.6667, 1.0, 0.472], ["Si", 0.8333, 0.3333, 0.472], ["Si", 0.0, 0.6667, 0.472], ["Si", 0.0, 0.1667, 0.472], ["C", 0.1667, 0.6667, 0.4587], ["C", 0.3333, 0.0, 0.4587], ["C", 0.1667, 0.1667, 0.4587], ["C", 0.3333, 0.5, 0.4587], ["C", 0.5, 0.8333, 0.4587], ["C", 0.5, 0.3333, 0.4587], ["C", 0.6667, 0.6667, 0.4587], ["C", 0.8333, 0.0, 0.4587], ["C", 0.6667, 0.1667, 0.4587], ["C", 0.8333, 0.5, 0.4587], ["C", 0.0, 0.8333, 0.4587], ["C", 0.0, 0.3333, 0.4587], ["Si", 0.1667, 0.6667, 0.4188], ["Si", 0.3333, 0.0, 0.4188], ["Si", 0.1667, 0.1667, 0.4188], ["Si", 0.3333, 0.5, 0.4188], ["Si", 0.5, 0.8333, 0.4188], ["Si", 0.5, 0.3333, 0.4188], ["Si", 0.6667, 0.6667, 0.4188], ["Si", 0.8333, 0.0, 0.4188], ["Si", 0.6667, 0.1667, 0.4188], ["Si", 0.8333, 0.5, 0.4188], ["Si", 0.0, 0.8333, 0.4188], ["Si", 0.0, 0.3333, 0.4188], ["C", 1.0, 0.5, 0.4057], ["C", 0.1667, 0.8333, 0.4057], ["C", 0.0, 0.0, 0.4057], ["C", 0.1667, 0.3333, 0.4057], ["C", 0.3333, 0.6667, 0.4057], ["C", 0.3333, 0.1667, 0.4057], ["C", 0.5, 0.5, 0.4057], ["C", 0.6667, 0.8333, 0.4057], ["C", 0.5, 1.0, 0.4057], ["C", 0.6667, 0.3333, 0.4057], ["C", 0.8333, 0.6667, 0.4057], ["C", 0.8333, 0.1667, 0.4057], ["Si", 1.0, 0.5, 0.3657], ["Si", 0.1667, 0.8333, 0.3657], ["Si", 0.0, 0.0, 0.3657], ["Si", 0.1667, 0.3333, 0.3657], ["Si", 0.3333, 0.6667, 0.3657], ["Si", 0.3333, 0.1667, 0.3657], ["Si", 0.5, 0.5, 0.3657], ["Si", 0.6667, 0.8333, 0.3657], ["Si", 0.5, 1.0, 0.3657], ["Si", 0.6667, 0.3333, 0.3657], ["Si", 0.8333, 0.6667, 0.3657], ["Si", 0.8333, 0.1667, 0.3657], ["C", 0.1667, 0.6667, 0.3524], ["C", 0.3333, 0.0, 0.3524], ["C", 0.1667, 0.1667, 0.3524], ["C", 0.3333, 0.5, 0.3524], ["C", 0.5, 0.8333, 0.3524], ["C", 0.5, 0.3333, 0.3524], ["C", 0.6667, 0.6667, 0.3524], ["C", 0.8333, 0.0, 0.3524], ["C", 0.6667, 0.1667, 0.3524], ["C", 0.8333, 0.5, 0.3524], ["C", 0.0, 0.8333, 0.3524], ["C", 0.0, 0.3333, 0.3524], ["H", 0.1667, 0.6667, 0.3298], ["H", 0.3333, 0.0, 0.3298], ["H", 0.1667, 0.1667, 0.3298], ["H", 0.3333, 0.5, 0.3298], ["H", 0.5, 0.8333, 0.3298], ["H", 0.5, 0.3333, 0.3298], ["H", 0.6667, 0.6667, 0.3298], ["H", 0.8333, 0.0, 0.3298], ["H", 0.6667, 0.1667, 0.3298], ["H", 0.8333, 0.5, 0.3298], ["H", 0.0, 0.8333, 0.3298], ["H", 0.0, 0.3333, 0.3298], ["Si", 0.9933, 0.4932, 0.0005], ["Si", 0.167, 0.829, 0.9999], ["Si", 0.9967, 0.9972, 0.0017], ["Si", 0.169, 0.3339, 1.0], ["Si", 0.3327, 0.6636, 0.9988], ["Si", 0.3262, 0.1632, 0.0008], ["Si", 0.5049, 0.5046, 0.0008], ["Si", 0.6666, 0.8368, 0.9995], ["Si", 0.4968, 0.0068, 0.9988], ["Si", 0.6639, 0.3339, 0.9996], ["Si", 0.8379, 0.6685, 0.9986], ["Si", 0.8299, 0.167, 0.0002], ["C", 0.1645, 0.6607, 0.0125], ["C", 0.3306, 0.9991, 0.0135], ["C", 0.1639, 0.1668, 0.0138], ["C", 0.335, 0.5006, 0.0131], ["C", 0.497, 0.8356, 0.0115], ["C", 0.4974, 0.3325, 0.0126], ["C", 0.6706, 0.6709, 0.0129], ["C", 0.8308, 0.0014, 0.0136], ["C", 0.6648, 0.1682, 0.013], ["C", 0.8303, 0.4989, 0.013], ["C", 0.0019, 0.8323, 0.0136], ["C", 0.0, 0.331, 0.0131], ["Si", 0.1663, 0.6653, 0.0527], ["Si", 0.3328, 0.9996, 0.053], ["Si", 0.1662, 0.1668, 0.0533], ["Si", 0.3334, 0.5002, 0.053], ["Si", 0.4991, 0.8338, 0.0523], ["Si", 0.4997, 0.333, 0.0529], ["Si", 0.668, 0.6679, 0.0527], ["Si", 0.8325, 0.0002, 0.0531], ["Si", 0.6662, 0.1668, 0.0529], ["Si", 0.8325, 0.4998, 0.0529], ["Si", 0.0003, 0.8327, 0.053], ["Si", 0.0001, 0.3325, 0.053], ["C", 0.1667, 0.5, 0.0663], ["C", 0.3333, 0.8333, 0.0663], ["C", 0.1667, 1.0, 0.0663], ["C", 0.3333, 0.3333, 0.0663], ["C", 0.5, 0.6667, 0.0663], ["C", 0.5, 0.1667, 0.0663], ["C", 0.6667, 0.5, 0.0663], ["C", 0.8333, 0.8333, 0.0663], ["C", 0.6667, 1.0, 0.0663], ["C", 0.8333, 0.3333, 0.0663], ["C", 0.0, 0.6667, 0.0663], ["C", 0.0, 0.1667, 0.0663], ["Si", 0.1667, 0.5, 0.1063], ["Si", 0.3333, 0.8333, 0.1063], ["Si", 0.1667, 1.0, 0.1063], ["Si", 0.3333, 0.3333, 0.1063], ["Si", 0.5, 0.6667, 0.1063], ["Si", 0.5, 0.1667, 0.1063], ["Si", 0.6667, 0.5, 0.1063], ["Si", 0.8333, 0.8333, 0.1063], ["Si", 0.6667, 1.0, 0.1063], ["Si", 0.8333, 0.3333, 0.1063], ["Si", 0.0, 0.6667, 0.1063], ["Si", 0.0, 0.1667, 0.1063], ["C", 0.1667, 0.6667, 0.1196], ["C", 0.3333, 0.0, 0.1196], ["C", 0.1667, 0.1667, 0.1196], ["C", 0.3333, 0.5, 0.1196], ["C", 0.5, 0.8333, 0.1196], ["C", 0.5, 0.3333, 0.1196], ["C", 0.6667, 0.6667, 0.1196], ["C", 0.8333, 0.0, 0.1196], ["C", 0.6667, 0.1667, 0.1196], ["C", 0.8333, 0.5, 0.1196], ["C", 0.0, 0.8333, 0.1196], ["C", 0.0, 0.3333, 0.1196], ["Si", 0.1667, 0.6667, 0.1594], ["Si", 0.3333, 0.0, 0.1594], ["Si", 0.1667, 0.1667, 0.1594], ["Si", 0.3333, 0.5, 0.1594], ["Si", 0.5, 0.8333, 0.1594], ["Si", 0.5, 0.3333, 0.1594], ["Si", 0.6667, 0.6667, 0.1594], ["Si", 0.8333, 0.0, 0.1594], ["Si", 0.6667, 0.1667, 0.1594], ["Si", 0.8333, 0.5, 0.1594], ["Si", 0.0, 0.8333, 0.1594], ["Si", 0.0, 0.3333, 0.1594], ["C", 1.0, 0.5, 0.1725], ["C", 0.1667, 0.8333, 0.1725], ["C", 0.0, 0.0, 0.1725], ["C", 0.1667, 0.3333, 0.1725], ["C", 0.3333, 0.6667, 0.1725], ["C", 0.3333, 0.1667, 0.1725], ["C", 0.5, 0.5, 0.1725], ["C", 0.6667, 0.8333, 0.1725], ["C", 0.5, 1.0, 0.1725], ["C", 0.6667, 0.3333, 0.1725], ["C", 0.8333, 0.6667, 0.1725], ["C", 0.8333, 0.1667, 0.1725], ["Si", 1.0, 0.5, 0.2125], ["Si", 0.1667, 0.8333, 0.2125], ["Si", 0.0, 0.0, 0.2125], ["Si", 0.1667, 0.3333, 0.2125], ["Si", 0.3333, 0.6667, 0.2125], ["Si", 0.3333, 0.1667, 0.2125], ["Si", 0.5, 0.5, 0.2125], ["Si", 0.6667, 0.8333, 0.2125], ["Si", 0.5, 1.0, 0.2125], ["Si", 0.6667, 0.3333, 0.2125], ["Si", 0.8333, 0.6667, 0.2125], ["Si", 0.8333, 0.1667, 0.2125], ["C", 0.1667, 0.6667, 0.2258], ["C", 0.3333, 0.0, 0.2258], ["C", 0.1667, 0.1667, 0.2258], ["C", 0.3333, 0.5, 0.2258], ["C", 0.5, 0.8333, 0.2258], ["C", 0.5, 0.3333, 0.2258], ["C", 0.6667, 0.6667, 0.2258], ["C", 0.8333, 0.0, 0.2258], ["C", 0.6667, 0.1667, 0.2258], ["C", 0.8333, 0.5, 0.2258], ["C", 0.0, 0.8333, 0.2258], ["C", 0.0, 0.3333, 0.2258], ["H", 0.1667, 0.6667, 0.2484], ["H", 0.3333, 0.0, 0.2484], ["H", 0.1667, 0.1667, 0.2484], ["H", 0.3333, 0.5, 0.2484], ["H", 0.5, 0.8333, 0.2484], ["H", 0.5, 0.3333, 0.2484], ["H", 0.6667, 0.6667, 0.2484], ["H", 0.8333, 0.0, 0.2484], ["H", 0.6667, 0.1667, 0.2484], ["H", 0.8333, 0.5, 0.2484], ["H", 0.0, 0.8333, 0.2484], ["H", 0.0, 0.3333, 0.2484], ["O", 0.9439, 0.9561, 0.911], ["O", 0.4167, 0.3415, 0.918], ["Zr", 0.4578, 0.1834, 0.9356], ["O", 0.8031, 0.9935, 0.673], ["Ca", 0.1187, 0.9443, 0.9398], ["O", 0.973, 0.4697, 0.966], ["Ca", 0.817, 0.531, 0.702], ["Ca", 0.666, 0.086, 0.8768], ["Zr", 0.9793, 0.0492, 0.8739], ["O", 0.7991, 0.7039, 0.6711], ["Zr", 0.864, 0.8842, 0.7012], ["Ca", 0.9921, 0.1551, 0.6415], ["O", 0.8604, 0.331, 0.8503], ["O", 0.6832, 0.8315, 0.6118], ["O", 0.4565, 0.5983, 0.8505], ["Zr", 0.4297, 0.0131, 0.8023], ["Ca", 0.4644, 0.799, 0.6989], ["O", 0.3125, 0.0318, 0.9111], ["O", 0.5002, 0.8906, 0.7817], ["Ca", 0.661, 0.3462, 0.8329], ["O", 0.1083, 0.2135, 0.8002], ["Ca", 0.7457, 0.7458, 0.9371], ["O", 0.445, 0.9862, 0.6742], ["O", 0.175, 0.8164, 0.9658], ["O", 0.5063, 0.5024, 0.6135], ["O", 0.8178, 0.155, 0.7786], ["Ca", 0.5018, 0.8588, 0.9398], ["O", 0.0099, 0.9982, 0.6136], ["O", 0.9466, 0.388, 0.7285], ["O", 0.239, 0.8881, 0.8216], ["Ca", 0.9055, 0.1846, 0.8217], ["Zr", 0.3663, 0.6612, 0.88], ["O", 0.4397, 0.2973, 0.85], ["O", 0.667, 0.8473, 0.9651], ["Ca", 0.3337, 0.0611, 0.864], ["O", 0.8976, 0.7463, 0.7281], ["O", 0.4658, 0.8646, 0.8909], ["O", 0.547, 0.7145, 0.6615], ["O", 0.1701, 0.3192, 0.6133], ["Ca", 0.1368, 0.8186, 0.7149], ["O", 0.0109, 0.5128, 0.6139], ["O", 0.6576, 0.3277, 0.9641], ["O", 0.9896, 0.9929, 0.9678], ["O", 0.7714, 0.6036, 0.8453], ["O", 0.3669, 0.1662, 0.7274], ["Ca", 0.8368, 0.1833, 0.7002], ["Ca", 0.3091, 0.3705, 0.8265], ["O", 0.458, 0.4694, 0.7807], ["Ca", 0.2285, 0.2236, 0.6993], ["O", 0.6392, 0.4151, 0.7392], ["Ca", 0.4095, 0.1165, 0.6337], ["Ca", 0.5512, 0.4798, 0.8796], ["Zr", 0.4537, 0.2924, 0.7636], ["O", 0.22, 0.5024, 0.9089], ["O", 0.1838, 0.8588, 0.6141], ["Zr", 0.8129, 0.3251, 0.937], ["Ca", 0.3782, 0.6224, 0.758], ["O", 0.8901, 0.2181, 0.9064], ["Ca", 0.6159, 0.9477, 0.642], ["Ca", 0.3233, 0.4853, 0.6433], ["O", 0.7618, 0.8442, 0.7867], ["Ca", 0.1894, 0.6838, 0.6418], ["O", 0.334, 0.6518, 0.9633], ["Ca", 0.687, 0.753, 0.8311], ["Ca", 0.7011, 0.6474, 0.7575], ["O", 0.3116, 0.1524, 0.9662], ["Ca", 0.0282, 0.7154, 0.8489], ["Zr", 0.1393, 0.5036, 0.7053], ["O", 0.4069, 0.2376, 0.6717], ["O", 0.1618, 0.608, 0.8633], ["Zr", 0.3609, 0.4734, 0.9382], ["O", 0.236, 0.4128, 0.7314], ["O", 0.9386, 0.4907, 0.9095], ["O", 0.5352, 0.088, 0.8388], ["O", 0.8231, 0.1698, 0.6149], ["O", 0.8866, 0.0364, 0.7315], ["O", 0.2589, 0.6963, 0.7287], ["Ca", 0.1333, 0.6289, 0.9392], ["O", 0.8259, 0.1774, 0.965], ["O", 0.6289, 0.3092, 0.6125], ["Zr", 0.663, 0.6699, 0.6376], ["O", 0.6032, 0.7684, 0.7343], ["O", 0.0716, 0.9583, 0.8528], ["O", 0.4933, 0.0281, 0.9641], ["O", 0.0423, 0.632, 0.6835], ["Zr", 0.5126, 0.165, 0.6982], ["Ca", 0.1026, 0.0009, 0.8037], ["O", 0.8509, 0.6726, 0.9645], ["O", 0.1819, 0.3397, 0.9646], ["O", 0.6344, 0.2279, 0.9107], ["O", 0.5139, 0.5168, 0.9663], ["O", 0.2829, 0.6096, 0.675], ["O", 0.4956, 0.9961, 0.6115], ["O", 0.8343, 0.6675, 0.6135], ["O", 0.0656, 0.9719, 0.6867], ["O", 0.7975, 0.9851, 0.8529], ["O", 0.6237, 0.0859, 0.7273], ["Ca", 0.0404, 0.2467, 0.7571], ["O", 0.09, 0.2638, 0.8625], ["Zr", 0.6952, 0.9541, 0.761], ["Ca", 0.99, 0.1539, 0.9414], ["Ca", 0.0072, 0.8347, 0.6435], ["O", 0.3398, 0.6604, 0.6131], ["O", 0.5837, 0.2496, 0.789], ["O", 0.0764, 0.3115, 0.6793], ["Zr", 0.0153, 0.4011, 0.8801], ["Ca", 0.7488, 0.2905, 0.7555], ["Ca", 0.8179, 0.3671, 0.6381], ["O", 0.51, 0.6396, 0.911], ["O", 0.7134, 0.2978, 0.6813], ["O", 0.3106, 0.0966, 0.7827]]}, "definitions": "The barrier for holes is the channel's valence edge less the insulator's, and that for electrons is the insulator's conduction edge less the channel's. By our own rule, the glass's valence edge passes over one filled level for every 20 anions, which in oxides usually puts it 0.2 to 0.7 eV under the highest, and with nitrogen can put it further. Its conduction edge passes over up to as many empty levels that are spread over fewer than ten atoms.", "run_times": ["r²SCAN and HSE06 on the channel's crystal (8 atoms): 8 s on 16 vCPUs (Intel Xeon).", "melt, quench and vibrations of the glass with PET-MAD, 6 runs (108 atoms): 2,008 to 2,227 s each on 4 vCPUs (AMD EPYC).", "r²SCAN relaxation of the glass in the DFT code, 6 runs (108 atoms): 171 to 905 s each on 16 vCPUs (Intel Xeon).", "levels of the glass in the DFT code, once with HSE06 and twice with dielectric-dependent PBE0, 6 runs (108 atoms): 386 to 726 s each on 16 vCPUs (Intel Xeon).", "melt and quench of the insulator on the channel with PET-MAD, 10 runs (279 atoms): 789 to 1,570 s each on 16 vCPUs (AMD EPYC, Intel Xeon).", "r²SCAN relaxation of the stack in the DFT code, 10 runs (375 atoms): 189 to 492 s each on 16 vCPUs (Intel Xeon)."]}